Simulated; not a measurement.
{"material": "amorphous Zr₅₄Ta₂₇Ti₁₉ oxide", "nominal_atomic_percent": {"O": 68.1, "Ta": 8.61, "Ti": 6.06, "Zr": 17.22}, "how_its_cells_were_made": "The learned potential PET-MAD-S 1.6 cooled 6 melts of about 98 atoms (starting temperature 4100 to 4500 K) at 89 to 99 K/ps, with its pressure corrected to DFT's, to 45% of their starting temperature, and then to 300 K in a few ps. VASP, in r²SCAN+rVV10 without spin, then relaxed each glass's atoms and volume at 0 K. Springs kept the hot anions from pairing. So fast a quench leaves more disorder than a real glass has, and the composition may really crystallise or unmix.", "cell": "Number 2 of 6. One cell's values scatter about the glass's.", "atoms_in_the_cell": {"O": 66, "Ta": 8, "Ti": 6, "Zr": 17}, "structure": {"method": "A learned potential's quench, last relaxed in r²SCAN+rVV10 by our DFT code.", "cubic_cell_side_angstrom": 10.602, "positions_angstrom": {"O": [[1.24, 4.67, 4.55], [2.48, 9.9, 1.03], [2.93, 4.83, 10.29], [2.97, 1.83, 9.82], [8.64, 5.21, 7.52], [6.41, 5.77, 8.89], [7.89, 6.84, 5.67], [7.87, 1.41, 5.71], [9.49, 5.73, 3.68], [8.39, 9.44, 5.52], [4.5, 4.67, 3.94], [7.82, 8.1, 2.95], [9.66, 5.53, 0.92], [9.69, 1.87, 8.21], [1.11, 0.63, 6.43], [10.48, 6.43, 6.03], [3.39, 0.36, 7.37], [8.68, 3.87, 9.69], [6.67, 4.68, 6.22], [2.64, 6.58, 4.78], [8.37, 1.66, 1.4], [7.87, 10.37, 7.92], [4.7, 0.8, 0.61], [2.61, 8.29, 7.35], [6.21, 2.06, 2.71], [3.27, 9.41, 4.82], [7.48, 3.77, 4.06], [4.19, 6.94, 9.52], [6.77, 1.16, 9.93], [5.8, 8.32, 6.52], [6.06, 4.0, 0.4], [1.8, 5.66, 2.28], [10.04, 3.4, 6.03], [5.72, 1.77, 7.43], [1.64, 9.7, 9.41], [10.35, 9.3, 7.41], [0.79, 3.56, 9.96], [4.67, 5.79, 1.47], [7.03, 9.28, 0.3], [4.58, 7.48, 3.52], [10.1, 7.87, 2.22], [1.96, 8.17, 2.9], [10.43, 8.46, 4.73], [9.56, 8.03, 10.15], [4.57, 9.63, 9.24], [9.88, 0.6, 4.4], [5.18, 0.69, 5.11], [3.25, 0.59, 3.04], [4.42, 3.83, 8.63], [10.43, 10.32, 2.22], [1.63, 7.47, 0.07], [6.93, 5.83, 2.76], [4.17, 8.21, 1.1], [9.9, 2.87, 3.14], [4.7, 5.99, 6.74], [10.58, 5.79, 9.11], [9.56, 10.51, 10.18], [1.59, 3.8, 7.51], [7.4, 6.76, 0.55], [1.63, 1.98, 4.31], [7.73, 10.56, 3.16], [3.82, 3.15, 1.86], [5.46, 9.62, 2.54], [3.39, 2.89, 5.89], [8.08, 7.69, 8.12], [1.23, 1.84, 1.4]], "Ta": [[6.54, 6.5, 7.07], [8.27, 9.29, 9.5], [9.22, 9.38, 3.46], [3.1, 1.59, 1.35], [3.47, 9.24, 2.75], [4.91, 5.17, 10.11], [9.43, 7.91, 6.41], [3.29, 8.48, 10.07]], "Ti": [[3.53, 5.91, 3.13], [1.38, 3.38, 5.57], [8.64, 6.44, 2.19], [1.8, 9.91, 7.63], [0.39, 1.53, 3.02], [2.4, 3.44, 9.15]], "Zr": [[6.57, 10.55, 6.21], [1.01, 5.53, 0.33], [9.63, 0.61, 6.58], [8.15, 1.94, 3.64], [3.84, 7.72, 5.88], [0.43, 9.17, 0.6], [6.05, 7.65, 1.93], [5.05, 3.58, 6.71], [8.58, 1.92, 10.08], [3.19, 0.86, 5.28], [0.76, 6.7, 3.91], [8.65, 4.85, 5.36], [6.52, 0.46, 1.45], [5.84, 4.06, 2.51], [10.15, 3.95, 8.12], [4.76, 0.98, 9.08], [8.58, 5.98, 9.66]]}}, "density": {"method": "The volume that VASP's r²SCAN+rVV10 gave after the learned potential's quench.", "known_error": "It was 4% from the measured density (root mean square) in 45 oxide glasses and dense films.", "g_per_cm3": 6.05}, "thermal_conductivity": {"method": "Calculated by the harmonic theory of Allen and Feldman, in r²SCAN+rVV10 without spin, by our plane-wave PAW DFT code. That relaxed the cell's atoms again at its volume, to 0.003 eV/Å, and found its force constants by perturbation theory, at 500 eV and Γ. They were interpolated to 4×4×4 wavevectors, with the long-ranged forces of the Born charges. A mode's diffusivity sums its couplings to the others by the heat flux, and we gave that sum's delta function a Gaussian's standard deviation of 1.2 meV, which is four spacings of the lower half of the modes. The modes have Bose–Einstein statistics, and the structure is frozen at every temperature. Anharmonicity, the long free paths of sound waves, any electrons' heat and a film's interfaces are left out.", "known_error": "It usually reads low, and it failed its check on films. For about 55 bulk oxide glasses at room temperature, it gave a median 0.8 of the measured value, and 0.65 to 1.1 for eight in ten. About a quarter of those were measured as diffusivities, which we multiplied by our own heat capacities. For 19 oxide and nitride films the median was 0.8 too, but that range was 0.5 to 1.6, and it predicted the changes between one laboratory's films no better than assuming none. In–Zn and In–Ga–Zn oxides read 0.45 to 0.75, and no oxide of Hf or Zr could be checked. Other temperatures are nearly unchecked, and the cold values can be much lower still, as Si₃N₄'s was at 100 K.", "at_300_k_w_per_m_k": 0.937, "along_x_y_and_z_at_300_k_w_per_m_k": [0.989, 0.936, 0.885], "by_temperature_w_per_m_k": {"100 K": 0.435, "150 K": 0.624, "200 K": 0.763, "250 K": 0.864, "300 K": 0.937, "400 K": 1.03, "500 K": 1.08, "600 K": 1.11}}, "dielectric_response": {"method": "Perturbation theory in r²SCAN+rVV10 by our DFT code, on a shifted 2×2×2 mesh, with the ions' part from the harmonic modes at Γ. One soft mode can dominate that part in a cell.", "known_error": "These weren't themselves checked against measurements. In 356 oxide cells both constants were a median 2% above those of a method in VASP, whose static constant erred by about 25% against measured oxides. That one was 1.6 to 1.8 times too high for five of nine films with much La or Zr, and only 0.4 to 0.6 of the four highest measured constants, those of Nb₂O₅, SrTa₂O₆, LaLuO₃ and a bismuth borate.", "electronic_dielectric_constant": 4.79, "static_dielectric_constant": 21.3, "mean_born_charges_e": {"O": -2.51, "Ta": 5.84, "Ti": 4.66, "Zr": 5.36}}, "run_times": ["r²SCAN+rVV10 relaxation, perturbation theory with a field and Allen–Feldman sums in our DFT code (97 atoms): 521 s on 16 vCPUs (AMD EPYC)."]}